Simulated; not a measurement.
{"formula": "Na2VO(SO4)2", "space_group": "P2_12_12_1", "property": "relaxed structure and formation energy", "method": {"name": "r²SCAN+U (U = 1 eV on V)", "program": "dft", "known_error": "On oxides and halides with a U in our tests, it missed measured formation enthalpies by 0.03 eV per atom and volumes by 1% on average. Its competing phases and elements may have used any of our builds. Put on one zero, their energies agreed within 0.13 meV per atom in nine of ten, but about one magnetic run in fifty ended in another state."}, "notes": ["The hull is built from a list of measured and predicted phases of these elements, in the same method. Most of those were relaxed by a learned potential and then loosely by DFT, which in a few left the potential's cell as it was.", "The energies of the metals with a U, and of O₂, F₂ and Cl₂, each have a shift that is fitted to measured formation enthalpies.", "A label such as Na1 counts that element's sites, in the structure's order.", "The formation energy is relative to bcc Na, V's fitted energy, orthorhombic S₈ and O₂'s fitted energy.", "Our list of phases has no other structure of this formula, so none was compared.", "In our tests on six oxides and oxyhalides of Ti or V with one d electron, the gap in r²SCAN with a U was 0.1 to 0.7 eV too narrow in three, but about 0.8 too wide in the three whose measured gaps are only 0.1 to 0.2 eV.", "r²SCAN+U can choose the wrong magnetic order, or give one to a crystal that really has none.", "A U can give moments to a compound with one d electron that really has none, as it does the metal SrVO₃, and VO₂, whose ions really pair."], "caution": "Some of these results are doubtful; see the notes after them.", "values": {"formation_energy_eV_per_atom": -1.999, "energy_above_hull_meV_per_atom": 0, "band_gap_eV": 2.49, "gap_is_direct": false, "least_direct_gap_eV": 2.55, "density_g_per_cm3": 2.83, "volume_Å3_per_atom": 12.8, "magnetic_order": "ferromagnetic", "kind_of_order_is_decided_in_this_method": false, "net_moment_μB_per_formula_unit": 1.0, "dimensions_of_bonding": 3, "is_polar": false, "nearest_neighbours_Å": {"S–O": 1.45, "V–O": 1.6, "Na–O": 2.32}, "neighbours": {"Na1": "8 O at 2.35 to 2.76 Å", "Na2": "8 O (4 at 2.32 to 2.41 and 4 at 2.81 to 3.23 Å) [1 more O at 3.53 Å]", "V": "6 O (1 at 1.60 and 5 at 2.00 to 2.14 Å) [VO₆ octahedron, uneven bonds, angles 78 to 101°]", "S1 and S2": "4 O at 1.45 to 1.51 Å", "O1": "1 S at 1.51 Å, 1 V at 2.00 Å (S–O–V 136°) and 2 Na at 2.76 and 3.15 Å", "O2": "1 S at 1.50 Å, 1 V at 2.14 Å (S–O–V 133°) and 2 Na at 2.43 and 2.87 Å", "O3": "1 S at 1.49 Å, 1 V at 2.09 Å (S–O–V 125°) and 1 Na at 2.40 Å", "O4": "1 V at 1.60 Å and 1 Na at 2.41 Å", "O5": "1 S at 1.45 Å and 2 Na at 2.32 and 2.66 Å", "O6 and O7": "1 S at 1.48 to 1.49 Å, 1 V at 2.02 Å (S–O–V 131°) and 1 Na at 2.71 to 2.81 Å", "O8": "1 S at 1.45 Å and 2 Na at 2.35 and 2.56 Å", "O9": "1 S at 1.47 Å and 3 Na (2 at 2.37 and 1 at 2.54 Å)"}, "shortest_distances_of_other_pairs_Å": {"Na–S": 3.08, "Na–Na": 3.54, "Na–V": 3.58}, "lowest_mixture_of_other_formulas": [{"formula": "Na4VO(SO4)3", "space_group": "P2_1/c", "share_of_atoms": 0.75, "formation_energy_eV_per_atom": -2.018, "structure_is_from": "the Materials Project"}, {"formula": "VO(SO4)", "space_group": "Pnma", "share_of_atoms": 0.25, "formation_energy_eV_per_atom": -1.928, "structure_is_from": "the Materials Project"}], "energy_above_that_mixture_meV_per_atom": -4}, "structure": {"cell": {"a": 6.31, "b": 6.79, "c": 16.727}, "sites": [["Na", "4a", 0.132, 0.1019, 0.2555], ["Na", "4a", 0.2225, 0.6227, 0.5841], ["V", "4a", 0.0368, 0.6546, 0.91], ["S", "4a", 0.0388, 0.9081, 0.0702], ["S", "4a", 0.1436, 0.4035, 0.7486], ["O", "4a", 0.0142, 0.458, 0.8211], ["O", "4a", 0.0189, 0.8656, 0.8148], ["O", "4a", 0.0254, 0.9076, 0.9809], ["O", "4a", 0.0434, 0.4966, 0.9807], ["O", "4a", 0.0546, 0.1085, 0.099], ["O", "4a", 0.148, 0.3035, 0.3951], ["O", "4a", 0.223, 0.7873, 0.0948], ["O", "4a", 0.2271, 0.7678, 0.2662], ["O", "4a", 0.2221, 0.4313, 0.2223]], "relaxed_in": "r²SCAN+U (U = 1 eV on V)", "before_relaxation": {"source": "a calculated one from the Materials Project", "space_group": "P2_12_12_1", "cell": {"a": 6.399, "b": 6.916, "c": 16.902}, "sites": [["Na", "4a", 0.1291, 0.1065, 0.2619], ["Na", "4a", 0.1874, 0.6503, 0.5851], ["V", "4a", 0.0344, 0.6488, 0.9099], ["S", "4a", 0.0356, 0.9131, 0.068], ["S", "4a", 0.1435, 0.3975, 0.7486], ["O", "4a", 0.0127, 0.4493, 0.8208], ["O", "4a", 0.0179, 0.8559, 0.8145], ["O", "4a", 0.0223, 0.9021, 0.979], ["O", "4a", 0.0425, 0.4871, 0.981], ["O", "4a", 0.0474, 0.1149, 0.0922], ["O", "4a", 0.1489, 0.3112, 0.3956], ["O", "4a", 0.2193, 0.7992, 0.0953], ["O", "4a", 0.2251, 0.7694, 0.2668], ["O", "4a", 0.2275, 0.437, 0.2218]]}}, "notes_on_the_results": {"notes": ["DFT reaches this structure both by itself and after a learned potential has taken the relaxation's first steps. No distortion of lower symmetry was looked for, except any that an order of spins or orbitals brings, so the crystal may be unstable against one.", "The lowest orders that were compared lie within 1 meV per magnetic atom of each other, so in this method the crystal would order only below about 10 K, if at all, unless other pairs of spins couple more strongly.", "Through its 8 O, Na1 shares a face with 1 Na, edges with 2 Na, 1 V and 2 S, and corners with 2 Na, 1 V and 4 S. Through its 8 O, Na2 shares faces with 1 Na and 1 V, edges with 1 V and 1 S, and corners with 4 Na, 1 V and 4 S. Through its 6 O, V shares a face with 1 Na, edges with 2 Na, and corners with 2 Na and 5 S. Through its 4 O, S1 shares corners with 5 Na and 3 V. Through its 4 O, S2 shares edges with 3 Na, and corners with 3 Na and 2 V.", "The relaxed crystal is itself among the listed phases, one from the Materials Project, and the Materials Project or the COD lists a sample in its space group.", "The magnetic order is undecided, since the lowest states are too close to rank with confidence.", "Occupations of the d shells' natural orbitals, out of 1 for each spin, with U = 1 eV on V: V, majority 0.99, 0.38, 0.30, 0.29, 0.21 and minority 0.32, 0.22 × 2, 0.20, 0.07.", "The electrons with a U may settle in several states, and this is the lowest that a search found in this cell.", "The band gap is indirect, from Γ to the zone-boundary point k = (0.5, 0.5, 0). Both edges of the gap belong to the majority spin. The least direct gap within one spin lies at Γ. Here k is in the reciprocal axes of the conventional cell."]}, "run_times": {"relaxation_and_ground_state": ["The learned potential PET-OMat, first guess at the structure, which DFT may not use (56 atoms): 22 s on 4 vCPUs (AMD EPYC).", "r²SCAN+U single point, 21 runs (spin-polarised): from 14 s (56 atoms, 16 k-points, light settings) to 90 s (56 atoms, 60 k-points) on 16 vCPUs (AMD EPYC), summing to 12 min.", "r²SCAN+U single point (56 atoms, 18 k-points, light settings): 38 s on 4 vCPUs (AMD EPYC).", "r²SCAN+U search for the lowest filling of the orbitals, 3 runs (56 atoms, 9 k-points, spin-polarised, light settings): 29 to 37 s each on 16 vCPUs (AMD EPYC), summing to 99 s.", "r²SCAN+U relaxation, 2 runs (56 atoms, spin-polarised, 7 steps): 55 s (12 k-points) and 56 s (18 k-points) on 16 vCPUs (AMD EPYC).", "r²SCAN+U single point with band energies, 2 runs (56 atoms, 60 k-points, spin-polarised): 1.7 min (bands at 30 k-points) and 2.2 min (bands at 38 k-points) on 16 vCPUs (AMD EPYC).", "Together these used 5.2 vCPU-hours."]}}